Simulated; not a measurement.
{"formula": "MgRu2P2", "space_group": "I4/mmm", "property": "electric field gradients and quadrupole couplings", "method": {"name": "r²SCAN", "program": "dft", "known_error": "In our tests on 74 crystals, 83 quadrupole couplings of various elements lay typically 10% from the measured ones, and within 25% four times in five, though small ones can be far off."}, "notes": ["The gradients are for atoms at rest. Vzz is the tensor's principal value of largest size. A coupling is the size of eQVzz/h, for the isotope's tabulated quadrupole moment Q (Stone, IAEA, INDC(NDS)-0833, 2021)."], "caution": "Some of these results are doubtful; see the notes after them.", "structure": {"cell": {"a": 4.05, "c": 9.011}, "sites": [["Mg", "2a", 0, 0, 0], ["Ru", "4d", 0, 0.5, 0.25], ["P", "4e", 0, 0, 0.3749]], "relaxed_in": "r²SCAN", "starting_structure": "a calculated one from the Alexandria database"}, "values": {"sites": {"Mg": {"Vzz_1e21_V_per_m2": -0.76, "asymmetry": 0.0, "Vzz_axis": "along c (towards a neighbouring P)", "isotope": "25Mg", "quadrupole_coupling_size_MHz": 3.68, "highest_NQR_line_MHz": 1.1}, "Ru": {"Vzz_1e21_V_per_m2": -0.09, "asymmetry": 0.0, "isotope": "101Ru", "quadrupole_coupling_size_MHz": 0.995, "highest_NQR_line_MHz": 0.299}, "P": {"Vzz_1e21_V_per_m2": 1.3, "asymmetry": 0.0}}}, "ground_state": {"method": "r²SCAN", "program": "dft", "energy_above_hull_meV_per_atom": 0, "magnetic_order": "none"}, "notes_on_the_results": {"notes": ["At Ru and P, a coarser mesh of k-points may change the gradient by up to a quarter, or by 0.04 × 10²¹ V/m² where it is small."]}, "run_times": {"this_property": ["r²SCAN single point with electric field gradients, 2 runs (5 atoms): 13 s (3,087 k-points) and 24 s (5,488 k-points) on 4 vCPUs (AMD EPYC)."]}}